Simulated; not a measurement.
{"formula": "CsH3PO3F", "space_group": "P2_1/c", "property": "large polarons", "method": {"name": "r²SCAN+rVV10, by Fröhlich's model and Feynman's solution of it, from the band masses, the Born charges and the vibrations at Γ, with the response to a field in r²SCAN", "program": "dft", "known_error": "In our tests on six simple semiconductors and halides, the electrons' coupling lay within 20% of the value that follows from measurements in five (listed by Devreese, arXiv:cond-mat/0004497) and was half of it in CuCl (whose measured phonon we took from memory), and holes, edges of d or f bands and compounds of Pb, Bi or Po weren't tested."}, "notes": ["Masses are in electron masses, at the polar phonons' energy from each band edge, and α is the Fröhlich coupling. The model leaves out short-range forces, which can trap a carrier whatever its α.", "Here k is in the reciprocal vectors of the cell that is given.", "The remaining notes are on the crystal's structure and ground state.", "The gap in r²SCAN+rVV10 is typically 20 to 30% too narrow, by our tests."], "structure": {"cell": {"a": 5.521, "b": 4.825, "c": 18.029, "beta": 91.04}, "sites": [["Cs", "4e", 0.2195, 0.1689, 0.4146], ["H", "4e", 0.1688, 0.0756, 0.2271], ["H", "4e", 0.2493, 0.5317, 0.5551], ["H", "4e", 0.3214, 0.5964, 0.2422], ["P", "4e", 0.2979, 0.2256, 0.1739], ["O", "4e", 0.183, 0.1756, 0.0981], ["O", "4e", 0.2451, 0.5394, 0.1924], ["O", "4e", 0.4363, 0.6578, 0.3179], ["F", "4e", 0.2854, 0.6917, 0.5182]], "relaxed_in": "r²SCAN+rVV10", "starting_structure": "a measured one from the Crystallography Open Database"}, "values": {"electron_frohlich_coupling": null, "electron_polaron_binding_meV": null, "electron_polaron_mass_m_e": null, "hole_frohlich_coupling": null, "hole_polaron_binding_meV": null, "hole_polaron_mass_m_e": null, "mean_longitudinal_polar_phonon_meV": 47}, "ground_state": {"method": "r²SCAN+rVV10", "program": "dft", "energy_above_hull_meV_per_atom": 8, "magnetic_order": "none"}, "notes_on_the_results": {"notes": ["ε∞ is 2.33 and ε₀ is 5.36, and 1/ε∞ − 1/ε₀, as a mean over directions, is 0.241. The longitudinal polar modes that screen most lie between 12 and 265 meV. One mean stands for them only roughly.", "Electrons, at a point near k = (0.5, 0.43, 0): the conductivity mass is 1.0, and α uses ⟨√m⟩² = 1.0. Summed over the polar modes, α is 4.98, and with a mean phonon of 47 meV the length √(ħ/2mω) is 8.8 Å. The polaron is bound by 254 meV, and its mass is 4.1. None of these numbers for the electrons counts as a value, since in r²SCAN+rVV10 another valley at Γ, or a flat stretch of the band, lies within 0.05 eV of their edge, and the model leaves that out.", "Holes, at a point near k = (0.35, 0, −0.36): their bands are flat in some direction, so they have no mass, and the model doesn't apply."]}, "run_times": {"this_property": ["r²SCAN+rVV10 finite-difference Γ-point phonons with their ground state (36 atoms, 24 k-points): 5.7 min on 16 vCPUs (Intel Xeon).", "r²SCAN DFPT permittivity and Born charges with their ground state (36 atoms, 24 k-points, further k-points of its own for the field's response): 16 s on 16 vCPUs (Intel Xeon).", "r²SCAN+rVV10 single point with band energies, 4 runs (36 atoms, 24 k-points): from 7 s (bands at 5 k-points) to 56 s (bands at 196 k-points) on 16 vCPUs, summing to 1.8 min.", "Together these used 2.1 vCPU-hours."]}}